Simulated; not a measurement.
{"formula": "Y4GaSnN", "space_group": "Cmcm", "property": "Mössbauer parameters", "of": {"nucleus": "119Sn"}, "method": {"name": "r²SCAN", "program": "dft", "known_error": "In our tests its isomer shifts missed 27 measured ones by 0.12 mm/s on average, and its splittings were typically a quarter off, and too large for tin(II)."}, "notes": ["The parameters are for atoms at rest. Velocities are for the γ ray of 23.87 keV. The splitting has the sign of eQVzz, for the excited level's tabulated quadrupole moment Q of −132 mb (Stone, IAEA, INDC(NDS)-0833, 2021).", "The isomer shift is against CaSnO₃ or SnO₂, from the density at the nucleus by a straight line that is fitted to the measured shifts of 27 sites. How well it ranks similar crystals hasn't been tested.", "Spin–orbit coupling is left out, which can move the gradients at and beside Sn. In our tests it moved some heavy elements' by next to nothing, and Bi's in Bi₂Se₃ by over half."], "caution": "The crystal's structure or ground state is in some doubt; see the notes after the results.", "values": {"sites": {"Sn": {"isomer_shift_mm_per_s": 1.73, "quadrupole_splitting_mm_per_s": 0.53, "Vzz_1e21_V_per_m2": -6.37, "asymmetry": 0.01, "Vzz_axis": "along b (towards a neighbouring Y)"}}}, "structure": {"cell": {"a": 6.567, "b": 15.789, "c": 6.572}, "sites": [["Y", "4c", 0, 0.0797, 0.25], ["Y", "4c", 0, 0.4107, 0.25], ["Y", "8d", 0.25, 0.25, 0], ["Ga", "4c", 0, 0.885, 0.25], ["Sn", "4c", 0, 0.6079, 0.25], ["N", "4c", 0, 0.2526, 0.25]], "relaxed_in": "r²SCAN", "starting_structure": "a calculated one from the Alexandria database"}, "ground_state": {"method": "r²SCAN", "program": "dft", "energy_above_hull_meV_per_atom": 54, "magnetic_order": "none"}, "notes_on_the_results": {"notes": ["By Löwdin's projections, Sn's valence shell holds 1.36 s and 3.40 p electrons, of which the p orbital along the axis of Vzz holds 1.17 electrons, and the two across it 1.11 each on average. These counts move charge from anions to cations, so they compare only between sites with like neighbours, and to about 0.03 electron. In our tests an imbalance of under 0.2 electron followed the gradient poorly. In a few test crystals an s electron was worth about +3.6 mm/s of shift, and a p electron −0.4.", "The remaining notes are on the crystal's structure and ground state.", "The ground state's bands, in r²SCAN, touch or overlap only slightly, and that functional can close a real gap."]}, "run_times": {"this_property": ["r²SCAN single point with electric field gradients, 2 runs (14 atoms): 13 s (288 k-points) and 17 s (560 k-points) on 16 vCPUs.", "r²SCAN single point (14 atoms, 288 k-points): 13 s on 16 vCPUs (AMD EPYC).", "Together these used 11 vCPU-minutes."]}}